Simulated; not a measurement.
{"formula": "ZnNiFe4O8", "space_group": "R3m", "property": "band gap", "method": {"name": "HSE06, without phonons or spin–orbit coupling", "program": "dft", "known_error": "In our tests on 44 magnetic insulators of 3d metals, HSE06 missed the measured gap, mostly an edge of absorption, by 0.7 eV on average, and was usually too wide."}, "notes": ["The least direct gap is taken within one spin.", "HSE06's band edges were sought on its k-mesh, at points where the ground state's bands lie at or near their edges, and where its own levels pointed to a narrower gap. So a place that symmetry doesn't fix is usually taken from those bands, and is only rough.", "Excitations within a partly filled d shell can absorb light far below this gap.", "Coordinates of k are in the reciprocal axes of the conventional cell.", "The remaining notes are on the crystal's structure and ground state.", "r²SCAN+U can choose the wrong magnetic order, or give one to a crystal that really has none."], "caution": "The crystal's structure or ground state is in some doubt; see the notes after the results.", "structure": {"cell": {"a": 5.96, "c": 14.467}, "sites": [["Zn", "3a", 0, 0, 0], ["Ni", "3a", 0, 0, 0.3773], ["Fe", "3a", 0, 0, 0.7553], ["Fe", "9b", 0.1647, 0.8353, 0.2118], ["O", "3a", 0, 0, 0.136], ["O", "3a", 0, 0, 0.6223], ["O", "9b", 0.1596, 0.8404, 0.4655], ["O", "9b", 0.1783, 0.8217, 0.9555]], "relaxed_in": "r²SCAN+U (U = 2.4 eV on Ni and 2.5 eV on Fe)", "starting_structure": "a calculated one from the Materials Project"}, "values": {"band_gap_eV": 2.75, "gap_type": "between opposite spins", "valence_top_at": "near k = (0, 0.24, 0.48)", "conduction_bottom_at": "Γ", "least_direct_gap_eV": 3.26, "least_direct_gap_at": "Γ", "sizes_of_the_largest_moments_within_atomic_spheres_μB": {"Fe": 4.01, "Ni": 1.69, "O": 0.32}}, "measured": ["Measured on Ni0.5Zn0.5Fe2O4 (alloy, Fd-3m): optical gap 2.02 eV (ceramic, direct, sintered at 700 C).", "Measured on Ni0.5Zn0.5Fe2O4 (alloy, Fd-3m): optical gap 1.97 eV (ceramic, direct, sintered at 1000 C).", "Measured on Ni0.5Zn0.5Fe2O4 (alloy, Fd-3m): optical gap 1.98 eV (ceramic, direct, sintered at 900 C)."], "ground_state": {"method": "r²SCAN+U", "program": "dft", "energy_above_hull_meV_per_atom": 8, "band_gap_eV": 1.81, "magnetic_order": "ferrimagnetic"}, "notes_on_the_results": {"notes": ["The valence top is in the majority spin, and the conduction bottom in the other.", "The remaining notes are on the crystal's structure and ground state.", "Learned potentials relaxed some other structures of this formula and put them higher, and DFT didn't calculate them, so one may still be lower."]}, "run_times": {"this_property": ["HSE06 single point with band energies (14 atoms, 4×4×4 k-mesh, bands at 2 k-points, spin-polarised): 1.8 min on 16 vCPUs (Intel Xeon)."]}}